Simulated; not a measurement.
{"formula": "BaSr2CoO5", "space_group": "I4/mcm", "property": "relaxed structure and formation energy", "method": {"name": "r²SCAN+U (U = 2.3 eV on Co)", "program": "dft", "known_error": "On oxides and halides with a U in our tests, it missed measured formation enthalpies by 0.03 eV per atom and volumes by 1% on average. Its competing phases and elements may have used any of our builds. Put on one zero, their energies agreed within 0.13 meV per atom in nine of ten, but about one magnetic run in fifty ended in another state."}, "notes": ["A learned potential took the relaxation's first steps, and DFT finished it. No distortion of lower symmetry was looked for, except any that an order of spins or orbitals brings, so the crystal may be unstable against one.", "The hull is built from a list of measured and predicted phases of these elements, in the same method. Most of those were relaxed by a learned potential and then loosely by DFT, which in a few left the potential's cell as it was.", "The energies of the metals with a U, and of O₂, F₂ and Cl₂, each have a shift that is fitted to measured formation enthalpies.", "A label such as O1 counts that element's sites, in the structure's order.", "The formation energy is relative to bcc Ba, fcc Sr (ferromagnetic in r²SCAN, unlike the real metal; the moments lower that metal by about 8 meV per Sr atom), Co's fitted energy and O₂'s fitted energy.", "Our list of phases has no other structure of this formula, so none was compared.", "Its gap is called direct or indirect in the zone of the magnetic cell, which is twice as large as the crystal's primitive cell and folds its bands.", "In our tests on oxides, the gap in r²SCAN with a U missed measured ones by 0.5 eV on average, and was about as often too wide as too narrow.", "r²SCAN+U can choose the wrong magnetic order, or give one to a crystal that really has none."], "structure": {"cell": {"a": 6.99, "c": 11.319}, "sites": [["Ba", "4a", 0, 0, 0.25], ["Sr", "8h", 0.1769, 0.6769, 0], ["Co", "4b", 0, 0.5, 0.25], ["O", "4c", 0, 0, 0], ["O", "16l", 0.1397, 0.6397, 0.3506]], "relaxed_in": "r²SCAN+U (U = 2.3 eV on Co)", "before_relaxation": {"source": "a calculated one from the Alexandria database", "space_group": "I4/mcm", "cell": {"a": 7.064, "c": 11.422}, "sites": [["Ba", "4a", 0, 0, 0.25], ["Sr", "8h", 0.1781, 0.6781, 0], ["Co", "4b", 0, 0.5, 0.25], ["O", "4c", 0, 0, 0], ["O", "16l", 0.1392, 0.6392, 0.3505]]}}, "values": {"formation_energy_eV_per_atom": -2.455, "energy_above_hull_meV_per_atom": 0, "band_gap_eV": 0.74, "gap_is_direct": true, "least_direct_gap_eV": 0.74, "density_g_per_cm3": 5.42, "volume_Å3_per_atom": 15.36, "magnetic_order": "antiferromagnetic", "kind_of_order_is_decided_in_this_method": true, "net_moment_μB_per_formula_unit": 0.0, "dimensions_of_bonding": 3, "is_polar": false, "nearest_neighbours_Å": {"Co–O": 1.79, "Sr–O": 2.48, "Ba–O": 2.83}, "neighbours": {"Ba": "10 O (2 at 2.83 and 8 at 2.93 Å)", "Sr": "8 O (2 at 2.48, 2 at 2.57 and 4 at 2.80 Å)", "Co": "4 O at 1.79 Å [CoO₄ tetrahedron, angles 101 to 114°]", "O1": "4 Sr at 2.57 Å and 2 Ba at 2.83 Å", "O2": "1 Co at 1.79 Å, 3 Sr (1 at 2.48 and 2 at 2.80 Å) and 2 Ba at 2.93 Å"}, "shortest_distances_of_other_pairs_Å": {"Sr–Co": 3.33, "Ba–Co": 3.49, "Sr–Sr": 3.5, "Ba–Sr": 3.83}, "lowest_mixture_of_other_formulas": [{"formula": "Ba2CoO4", "space_group": "P2_1/c", "share_of_atoms": 0.346, "formation_energy_eV_per_atom": -2.26, "structure_is_from": "the Materials Project"}, {"formula": "Sr6Co5O15", "space_group": "R3", "share_of_atoms": 0.321, "formation_energy_eV_per_atom": -2.112, "structure_is_from": "the Materials Project"}, {"formula": "SrO", "space_group": "Fm-3m", "share_of_atoms": 0.296, "formation_energy_eV_per_atom": -3.05, "structure_is_from": "the Materials Project"}, {"formula": "BaO2", "space_group": "I4/mmm", "share_of_atoms": 0.037, "formation_energy_eV_per_atom": -2.186, "structure_is_from": "the Materials Project"}], "energy_above_that_mixture_meV_per_atom": -11}, "notes_on_the_results": {"notes": ["Through its 10 O, Ba shares faces with 8 Sr, edges with 4 Ba and 4 Co, and corners with 2 Ba and 8 Sr. Through its 8 O, Sr shares faces with 4 Ba and 5 Sr, edges with 2 Co, and corners with 4 Ba, 2 Sr and 2 Co. Through its 4 O, Co shares edges with 4 Ba and 4 Sr, and corners with 4 Sr.", "The relaxed crystal is itself among the listed phases, one from Alexandria.", "Occupations of the d shells' natural orbitals, out of 1 for each spin, with U = 2.3 eV on Co: Co, majority 1.00 × 2, 0.99 × 3 and minority 0.44 × 2, 0.40, 0.39, 0.30."]}, "run_times": {"relaxation_and_ground_state": ["The learned potential PET-OMat, first guess at the structure, which DFT may not use (18 atoms): 14 s on 4 vCPUs (AMD EPYC).", "r²SCAN+U single point, 9 runs (18 atoms): from 8 s (75 k-points, light settings) to 35 s (144 k-points, spin-polarised) on 4 vCPUs (AMD EPYC), summing to 3.1 min.", "r²SCAN+U single point, 8 runs: from 10 s (36 atoms, 36 k-points, spin-polarised, light settings) to 30 s (36 atoms, 64 k-points, spin-polarised, light settings) on 16 vCPUs (AMD EPYC), summing to 2.2 min.", "r²SCAN+U relaxation, 3 runs (18 atoms): from 10 s (75 k-points, 5 steps) to 15 s (75 k-points, spin-polarised, 5 steps) on 16 vCPUs (AMD EPYC), summing to 36 s.", "r²SCAN+U single point with band energies, 2 runs (36 atoms, 72 k-points, spin-polarised): 23 s (bands at 3 k-points) and 47 s (bands at 43 k-points) on 16 vCPUs (AMD EPYC).", "Together these used 76 vCPU-minutes."]}}